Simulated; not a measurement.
{"formula": "LaSc2Ga6", "space_group": "P6/mmm", "property": "Bader charges", "method": {"name": "r²SCAN, with Bader's analysis of the density", "program": "our DFT code", "known_error": "In our tests on over 100 crystals, our DFT code's and VASP's mean charges of an element differed by 0.01 e in the median, and by about 0.3 e at most, in perchlorates, where our DFT code's match a calculation with all the electrons."}, "notes": ["A Bader charge is not an oxidation state: in a salt it's usually smaller, and in an alloy it also counts how the atoms share the space.", "Our own script averages the atoms' charges, and gives any maximum of the density on a bond between two like atoms of a non-metal or metalloid to those atoms.", "Electrons between the atoms, as in an electride, count as an atom's unless the density has a maximum there."], "structure": {"cell": {"a": 7.228, "c": 4.078}, "sites": [["La", "1a", 0, 0, 0], ["Sc", "2c", "1/3", "2/3", 0], ["Ga", "6k", 0.3377, 0, 0.5]], "relaxed_in": "r²SCAN", "starting_structure": "a calculated one from the Alexandria database"}, "values": {"mean_charges_e": {"La": 1.38, "Sc": 1.54, "Ga": -0.74}, "mean_basin_volumes_Å3": {"La": 22.1, "Sc": 13.6, "Ga": 22.5}}, "ground_state": {"method": "r²SCAN", "program": "our DFT code", "energy_above_hull_meV_per_atom": 79, "magnetic_order": "none"}, "run_times": {"this_property": ["Our DFT code, r²SCAN single point with Bader charges (9 atoms, 588 k-points): 33 s on 4 vCPUs (Intel Xeon)."]}}